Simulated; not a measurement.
{"material": "amorphous La₀.₈Sc₀.₂O₁.₀₉N₀.₂₇ on GaN", "family": "amorphous insulators on GaN and silicon carbide", "design": {"channel": "GaN", "host": "La", "guest": "Sc", "share": 0.2, "nitrogen": 0.2}, "what": "one cell of amorphous La₀.₈Sc₀.₂O₁.₀₉N₀.₂₇", "formula": "La32Sc8N10O45", "method": "Quenched from the melt with the learned potential PET-MAD, which also gave the vibrations, and relaxed with its cell in r²SCAN (our DFT code). The gap with vibrations is from one snapshot, so its difference from the gap at rest is noisy. A gap is at Γ. It passes over one filled level for every 20 anions, and up to as many empty ones that are spread over fewer than ten atoms. The optical permittivity is from r²SCAN in VASP.", "check_against_measurements": {"summary": "Barriers for holes were compared with 18 photoemission values from three groups, mostly of simple oxides on GaN. A change of insulator within one group's values was 0.63 eV off, against 1.03 eV for predicting no change, but among the metal oxides alone it was hardly better than predicting no change. Barriers for electrons failed the same check (1.6 eV off, no better than no change), and oxynitrides, the interface's own dipole and the other properties are unchecked.", "properties": {"barrier for holes": {"bar": "missed, with an error in a change of 0.63 eV, where 0.5 was allowed and predicting no change gives 1.03", "least_change_taken_as_resolved": "0.65 eV"}}, "failed": {"barrier for electrons": "an error in a change of 1.63 eV, against a bar of 0.50 and 1.60 for predicting no change"}}, "known_limit": "Against 12 measured cases on GaN and SiC, ten of this method's conduction edges were within about 0.8 eV, as often high as low. MgO's was about 3 eV too low, and that of an oxide of Al and Ti 1.5 eV too high. So a change in the barrier for electrons between insulators was no better than predicting none.", "caveats": ["By our own rule, a cell is partly crystallised if its cations' strongest Bragg peak is over half a perfect crystal's. Glassy ones have 0.15 to 0.4 of it, and some lie between.", "The hybrid's gaps of these glasses can miss those of real films by about 2 eV either way. Silica's is 9.9 eV against a measured 8.9 (Afanas'ev and Stesmans, 2000), and MgO's barriers on GaN are 2.3 eV for holes and 0.1 for electrons, against a measured 1.2 and 2.8 (Supardan and colleagues, 2019)."], "quench_ps": 13.8, "partly_crystallised": false, "density_g_cm3": 5.63, "optical_permittivity_zz": 4.694, "gap_ev": {"r2scan": 2.366, "hse06": 3.122, "dielectric_dependent_pbe0": 3.58, "dielectric_dependent_pbe0_with_vibrations": 3.373}, "cations": {"La": {"anions_around": 5.844, "median_bond_angstrom": 2.454}, "Sc": {"anions_around": 4.875, "median_bond_angstrom": 2.071}}, "largest_force_left_ev_angstrom": 0.041, "structure_from_learned_potential": {"lattice_angstrom": [[11.82, 0.0, 0.0], [0.0, 11.82, 0.0], [0.0, 0.0, 11.82]], "sites_fractional": [["O", 0.2248, 0.7932, 0.0086], ["La", 0.7256, 0.4467, 0.4795], ["Sc", 0.2767, 0.1582, 0.6057], ["Sc", 0.9739, 0.7778, 0.8185], ["La", 0.5164, 0.2387, 0.7339], ["Sc", 0.2268, 0.1089, 0.3461], ["N", 0.9868, 0.6545, 0.9462], ["O", 0.1484, 0.0721, 0.9071], ["La", 0.9863, 0.5393, 0.6972], ["O", 0.8591, 0.5824, 0.1638], ["La", 0.1865, 0.9603, 0.1079], ["La", 0.2553, 0.4546, 0.5865], ["La", 0.9964, 0.5704, 0.3664], ["O", 0.3645, 0.9873, 0.0095], ["O", 0.9024, 0.4032, 0.5738], ["La", 0.4456, 0.9163, 0.3352], ["O", 0.321, 0.2824, 0.717], ["La", 0.0144, 0.0238, 0.6384], ["Sc", 0.6862, 0.4949, 0.7558], ["O", 0.4008, 0.1238, 0.3212], ["O", 0.9131, 0.9435, 0.817], ["O", 0.8156, 0.0729, 0.3032], ["N", 0.8175, 0.1736, 0.8346], ["Sc", 0.7542, 0.0172, 0.7741], ["La", 0.4783, 0.6364, 0.4783], ["N", 0.8872, 0.9279, 0.5228], ["La", 0.7952, 0.2628, 0.2346], ["La", 0.1642, 0.2798, 0.8385], ["La", 0.9568, 0.0924, 0.9614], ["N", 0.3396, 0.6271, 0.6362], ["O", 0.6094, 0.9193, 0.458], ["Sc", 0.829, 0.2837, 0.6987], ["O", 0.4554, 0.7196, 0.2614], ["La", 0.7009, 0.662, 0.2436], ["La", 0.1075, 0.3352, 0.1668], ["O", 0.8028, 0.1347, 0.0824], ["La", 0.1869, 0.6016, 0.9597], ["O", 0.6815, 0.5682, 0.9134], ["N", 0.3708, 0.4777, 0.4211], ["La", 0.776, 0.7688, 0.567], ["O", 0.6724, 0.867, 0.7121], ["O", 0.9876, 0.9448, 0.1013], ["O", 0.4255, 0.0404, 0.7823], ["O", 0.8166, 0.6191, 0.4268], ["La", 0.0237, 0.2728, 0.4809], ["La", 0.451, 0.6194, 0.7917], ["O", 0.6451, 0.0904, 0.667], ["O", 0.3867, 0.8232, 0.501], ["N", 0.8566, 0.6908, 0.7286], ["O", 0.1039, 0.2153, 0.6692], ["O", 0.6475, 0.775, 0.0754], ["La", 0.5041, 0.9426, 0.6292], ["O", 0.6158, 0.5945, 0.6331], ["La", 0.5374, 0.429, 0.007], ["La", 0.4579, 0.2944, 0.4008], ["O", 0.5355, 0.9929, 0.163], ["O", 0.0772, 0.0816, 0.4328], ["O", 0.604, 0.5266, 0.3512], ["O", 0.433, 0.3538, 0.1832], ["N", 0.4002, 0.5865, 0.0041], ["O", 0.6684, 0.2698, 0.3899], ["O", 0.2411, 0.249, 0.4606], ["O", 0.0233, 0.3064, 0.9969], ["La", 0.2048, 0.7563, 0.5617], ["La", 0.9663, 0.9347, 0.345], ["O", 0.8208, 0.8189, 0.2436], ["La", 0.4167, 0.1591, 0.1285], ["La", 0.975, 0.7419, 0.1285], ["La", 0.2582, 0.9315, 0.8293], ["N", 0.5309, 0.1959, 0.9527], ["La", 0.7293, 0.0817, 0.4794], ["O", 0.17, 0.5213, 0.1467], ["O", 0.2454, 0.9479, 0.2922], ["O", 0.8819, 0.1686, 0.5804], ["La", 0.6987, 0.7672, 0.8818], ["O", 0.8432, 0.4286, 0.7978], ["O", 0.4913, 0.8057, 0.867], ["La", 0.7252, 0.9598, 0.1458], ["O", 0.0553, 0.7478, 0.3096], ["O", 0.2062, 0.1591, 0.1832], ["N", 0.9652, 0.3517, 0.3002], ["Sc", 0.7074, 0.2034, 0.9645], ["O", 0.4413, 0.1502, 0.5607], ["N", 0.1044, 0.5743, 0.5332], ["La", 0.4418, 0.7782, 0.0618], ["O", 0.1258, 0.791, 0.7435], ["O", 0.155, 0.4705, 0.8016], ["La", 0.868, 0.483, 0.9878], ["O", 0.5292, 0.4327, 0.8113], ["O", 0.7208, 0.3531, 0.0554], ["Sc", 0.5105, 0.0201, 0.9238], ["O", 0.2241, 0.9953, 0.6396], ["O", 0.6816, 0.9862, 0.9282], ["La", 0.3563, 0.5357, 0.2289], ["O", 0.6783, 0.348, 0.6539]]}, "structure_after_r2scan": {"lattice_angstrom": [[11.994, 0.059, -0.056], [0.059, 11.567, 0.057], [-0.056, 0.057, 12.044]], "sites_fractional": [["O", 0.2266, 0.7955, 0.9986], ["La", 0.729, 0.4459, 0.4817], ["Sc", 0.2767, 0.1574, 0.6055], ["Sc", 0.9695, 0.7792, 0.8183], ["La", 0.5148, 0.2418, 0.7342], ["Sc", 0.2281, 0.1069, 0.3446], ["N", 0.9883, 0.6541, 0.9455], ["O", 0.1477, 0.0685, 0.9076], ["La", 0.9887, 0.5389, 0.6964], ["O", 0.8574, 0.5754, 0.1573], ["La", 0.1855, 0.962, 0.1046], ["La", 0.2575, 0.4576, 0.5846], ["La", 0.999, 0.5698, 0.3744], ["O", 0.3657, 0.9908, 0.012], ["O", 0.9063, 0.3991, 0.5753], ["La", 0.4496, 0.9165, 0.334], ["O", 0.3202, 0.2847, 0.715], ["La", 0.0186, 0.0081, 0.6369], ["Sc", 0.6853, 0.497, 0.7525], ["O", 0.3992, 0.1258, 0.3245], ["O", 0.9067, 0.9461, 0.8161], ["O", 0.8137, 0.0711, 0.3048], ["N", 0.8082, 0.1794, 0.8394], ["Sc", 0.7509, 0.0218, 0.7749], ["La", 0.479, 0.6389, 0.4797], ["N", 0.8898, 0.92, 0.5207], ["La", 0.7954, 0.2637, 0.2347], ["La", 0.1693, 0.2756, 0.8356], ["La", 0.9552, 0.094, 0.9581], ["N", 0.3402, 0.6338, 0.6391], ["O", 0.6099, 0.917, 0.4631], ["Sc", 0.8274, 0.2826, 0.6995], ["O", 0.4536, 0.718, 0.2588], ["La", 0.7052, 0.6565, 0.2417], ["La", 0.099, 0.3371, 0.166], ["O", 0.8071, 0.1335, 0.0828], ["La", 0.1863, 0.5987, 0.9602], ["O", 0.6791, 0.5698, 0.9074], ["N", 0.3712, 0.4805, 0.4226], ["La", 0.7696, 0.7669, 0.5708], ["O", 0.668, 0.8688, 0.716], ["O", 0.9907, 0.9427, 0.0966], ["O", 0.4263, 0.0455, 0.7837], ["O", 0.8193, 0.6193, 0.4264], ["La", 0.0236, 0.2632, 0.4835], ["La", 0.4485, 0.6217, 0.7939], ["O", 0.6455, 0.0946, 0.6647], ["O", 0.3874, 0.8278, 0.4954], ["N", 0.8566, 0.6908, 0.7282], ["O", 0.1084, 0.2055, 0.6709], ["O", 0.6438, 0.7742, 0.0764], ["La", 0.5011, 0.9487, 0.6271], ["O", 0.6188, 0.5977, 0.6287], ["La", 0.5384, 0.4272, 0.0056], ["La", 0.4635, 0.2947, 0.4012], ["O", 0.5402, 0.0007, 0.1685], ["O", 0.083, 0.0688, 0.4329], ["O", 0.6062, 0.5293, 0.3578], ["O", 0.438, 0.3561, 0.1882], ["N", 0.3971, 0.5848, 0.0034], ["O", 0.673, 0.2681, 0.3906], ["O", 0.2354, 0.2459, 0.4622], ["O", 0.0209, 0.3071, 0.9954], ["La", 0.2086, 0.7649, 0.5617], ["La", 0.9636, 0.9303, 0.3446], ["O", 0.8231, 0.8144, 0.2378], ["La", 0.4153, 0.1594, 0.1327], ["La", 0.9777, 0.7344, 0.1279], ["La", 0.2607, 0.9289, 0.8302], ["N", 0.5265, 0.203, 0.9561], ["La", 0.7331, 0.0785, 0.4819], ["O", 0.1677, 0.5249, 0.1478], ["O", 0.2549, 0.9474, 0.2828], ["O", 0.8828, 0.1585, 0.5914], ["La", 0.6949, 0.7703, 0.8843], ["O", 0.8426, 0.431, 0.7926], ["O", 0.4869, 0.8102, 0.8708], ["La", 0.7256, 0.9595, 0.1458], ["O", 0.0554, 0.7454, 0.307], ["O", 0.205, 0.1637, 0.1858], ["N", 0.9651, 0.3461, 0.3047], ["Sc", 0.7032, 0.1985, 0.9683], ["O", 0.441, 0.1527, 0.5614], ["N", 0.1075, 0.5783, 0.5357], ["La", 0.4412, 0.7782, 0.0617], ["O", 0.113, 0.8062, 0.7362], ["O", 0.1535, 0.4702, 0.8022], ["La", 0.8661, 0.4788, 0.98], ["O", 0.5303, 0.4355, 0.8088], ["O", 0.7191, 0.3532, 0.0556], ["Sc", 0.5064, 0.0234, 0.9242], ["O", 0.2387, 0.9881, 0.6383], ["O", 0.6774, 0.9944, 0.9288], ["La", 0.3535, 0.5366, 0.2307], ["O", 0.6787, 0.3496, 0.6527]]}, "run_times": ["r²SCAN and HSE06 on the channel's crystal in our DFT code (4 atoms): 11 s on 16 vCPUs (Intel Xeon).", "melt, quench and vibrations of the glass with PET-MAD, 6 runs (95 atoms): 1,102 to 1,860 s each on 4 vCPUs (AMD EPYC, Intel Xeon).", "r²SCAN relaxation of the glass in our DFT code, 6 runs (95 atoms): 189 to 682 s each on 16 vCPUs (AMD EPYC, Intel Xeon).", "levels of the glass in our DFT code, once with HSE06 and twice with dielectric-dependent PBE0, 6 runs (95 atoms): 305 to 1,745 s each on 16 vCPUs (AMD EPYC, Intel Xeon).", "melt and quench of the insulator on the channel with PET-MAD, 10 runs (273 atoms): 618 to 2,883 s each on 16 vCPUs (AMD EPYC, Intel Xeon).", "r²SCAN relaxation of the stack in our DFT code, 10 runs (363 atoms): 560 to 1,389 s each on 16 vCPUs (AMD EPYC, Intel Xeon)."]}